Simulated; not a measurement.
{"fragment": "CCH2CH2CCCHCHC", "formula": "C8H6", "face": "Ir(111)", "about": "Part of a network of reactions for the thermal atomic layer deposition of Ir on itself. The slab was cut from the crystal at rev-vdW-DF2's lattice (a = 3.859 Å), and is 11.1 Å thick, with its lowest 67% of atoms held. In rev-vdW-DF2's tests of this slab with Cl, CO and an adatom, a finer k-mesh than the energies' moved an energy of adsorption by up to 0.02 eV (1.0%), a wider cell (where the site was the same) by 0.05 eV (2.3%), and more held layers by 0.06 eV (2.9%), where the percentages are of those energies' mean size.", "method": "Plane-wave PAW DFT. rev-vdW-DF2 made the structures and vibrations, from starts that learned potentials proposed, and r²SCAN+rVV10, optB88-vdW and RPBE are single points on those structures. optB88-vdW is close kin to rev-vdW-DF2, so their agreement shows little, and RPBE has no dispersion, so it binds large fragments too weakly. A star marks what is adsorbed. Each fragment is alone in its cell on a clean face, where a film that grows is crowded and rough. Energies are electronic, with no zero-point energy unless they say so. The slab is Ir96, with its lowest 64 atoms held, in a cell of 1.03 nm² by 27.5 Å, with a dipole correction. Its k-mesh is 2×2 shifted for structures and 3×3 shifted for energies, which are extrapolated from a Gaussian smearing of 0.2 eV. Each energy had a search for lower electronic states. rev-vdW-DF2's also tested for a magnet, and the other methods have spin only where it found one. Free molecules and solids were relaxed in rev-vdW-DF2 too, in cells and meshes of their own, and each method has one cutoff for them and the slab. Atoms count as bonded within 1.22 times the sum of their covalent radii plus 0.1 Å, and hollows of different stacking aren't told apart. Wavenumbers are with the slab held still, so by the reduced mass the stretch of a bond to one of its atoms is too low, by up to about half where that atom is much the lighter.", "search": "The learned potential PET-MAD relaxed 112 starts, which were made by docking it at random sites. It then tried 96 changes to the lowest. Another learned potential relaxed 144 more starts. DFT relaxed 5 of the proposed structures.", "known_errors": ["Against 9 binding energies of H, O and small molecules on Ru, Rh and Ir, derived from measurements, the mean absolute error was 0.33 eV (29% of the mean size) in rev-vdW-DF2, 0.49 (43%) in r²SCAN+rVV10, 0.33 (29%) in optB88-vdW and 0.29 (25%) in RPBE. In rev-vdW-DF2, all of them were too strong. RPBE's error is mostly that of NH₃ and two alkanes, which it binds too weakly or not at all. In rev-vdW-DF2, 7 differences between them of over 0.2 eV (0.61 on average) were 25% off, and 100% had the right sign. So rev-vdW-DF2 missed our pass mark (0.2 eV and 25%, with differences under 50% off and 85% right in sign). Trends between faces are barely tested. No measured case had a halogen, a precursor or a large ligand, or was on Mo or a compound.", "A random 75 early fragments were searched again, about three times as hard and from another seed. In rev-vdW-DF2 that found a state over 0.1 eV lower (3% of a mean formation energy) in 6 of them, by at most 0.8 eV. The larger ones among them had had about 50 to 65 starts on PET-MAD, where later ones have 112."], "first_starts_that_became_something_else_on_PET-MAD": {"cyclo[CCCH(CHC)CCH2CH2]*": 5, "cyclo[C(CHCHC)CCH2CH2C]*": 4, "cyclo[CCH(CCCH2CH2C)CH]*": 3, "cyclo[CCCH2CH2CCCHCH]*": 3, "others": 8}, "formation_energy_eV": {"reaction": "8 CH4(g) → CCH2CH2CCCHCHC* + 13 H2(g)", "rev-vdW-DF2": 6.73, "r²SCAN+rVV10": 7.51, "optB88-vdW": 6.93, "RPBE": 9.45, "range": "2.72 eV, 36% of their mean size (0.78 eV without RPBE)", "signs": "agree"}, "in_rev-vdW-DF2": {"bonded": "C to 3 Ir (×2); C to 1 Ir; C to 2 Ir", "bonds_to_the_slab_Å": {"C1–Ir(s)": [2.01, 2.02, 2.08], "C6–Ir(s)": [1.99], "C7–Ir(s)": [2.12, 2.21], "C14–Ir(s)": [1.97, 2.02, 2.08]}, "own_bonds_Å": {"C1–C2": 1.43, "C2–C4": 1.38, "C4–C6": 1.42, "C6–C7": 1.4, "C7–C8": 1.52, "C8–C11": 1.54, "C11–C14": 1.5}, "bader_charge_e": -0.73, "bader_charges_e": {"C1": -0.37, "C2": 0.01, "C4": 0.01, "C6": -0.13, "C7": -0.19, "C8": 0.06, "C11": 0.06, "C14": -0.37}, "work_function_eV": {"clean": 5.75, "with_it": 4.52}, "d_band_centre_of_the_bonded_atoms_when_clean_eV": -2.13, "largest_move_of_a_slab_atom_Å": 0.2, "wavenumbers_cm-1": "101 162 189 210 273 312 352 393 418 427 439 454 512 562 644 678 725 748 823 882 912 959 981 1063 1087 1107 1125 1149 1162 1240 1274 1325 1404 1415 1418 1443 2926 2943 2969 2992 3066 3092", "poses_and_their_eV_above_it_on_the_structures_mesh": [["C to 3 Ir (×2); C to 1 Ir; C to 2 Ir", 0.0], ["C to 3 Ir (×2); C to 1 Ir; C to 2 Ir", 0.07], ["C to 3 Ir (×2); C to 2 Ir (×2)", 0.19], ["C to 3 Ir (×2); C to 1 Ir (×2); C to 2 Ir (×2)", 0.2]], "structure_Å": "C1 0.00 0.00 1.38; C2 -0.20 0.19 2.78; H3 0.50 -0.22 3.52; C4 -1.33 0.91 3.10; H5 -1.62 1.15 4.13; C6 -2.08 1.34 1.98; C7 -3.26 2.08 1.81; C8 -4.17 2.53 2.95; H9 -4.28 3.62 2.92; H10 -3.72 2.26 3.92; C11 -5.55 1.86 2.77; H12 -5.55 0.84 3.21; H13 -6.36 2.44 3.23; C14 -5.75 1.74 1.29; Ir(s) -0.10 -1.53 0.09; Ir(s) -1.44 0.85 0.16; Ir(s) 1.28 0.87 0.08; Ir(s) -4.20 0.89 0.20; Ir(s) -2.85 3.25 0.10; Ir(s) -7.01 0.85 0.06; Ir(s) -5.64 3.32 0.04"}, "run_times": ["a search for a fragment's poses with the learned potential PET-MAD (110 atoms): 901 s on 16 vCPUs (AMD EPYC).", "relaxations with a learned potential, and not DFT (110 atoms): 25 s on one shared H100.", "rev-vdW-DF2 relaxation of a slab, 6 runs (96 to 110 atoms): 58 to 365 s each on 16 vCPUs (AMD EPYC).", "rev-vdW-DF2 single point on a slab, with a search for lower electronic states, 3 runs (96 to 110 atoms): 30 to 638 s each on 16 vCPUs (AMD EPYC).", "r²SCAN+rVV10 single point on a slab, with a search for lower electronic states, 2 runs (96 to 110 atoms): 206 to 319 s each on 16 vCPUs (AMD EPYC).", "optB88-vdW single point on a slab, with a search for lower electronic states, 2 runs (96 to 110 atoms): 52 to 103 s each on 16 vCPUs (AMD EPYC).", "RPBE single point on a slab, with a search for lower electronic states, 2 runs (96 to 110 atoms): 39 to 89 s each on 16 vCPUs (AMD EPYC).", "rev-vdW-DF2 force constants of an adsorbate by finite differences in the DFT code, 3 runs (110 atoms): 757 to 803 s each on 16 vCPUs (AMD EPYC)."]}